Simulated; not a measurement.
{"formula": "CuPaSe3", "space_group": "Cmcm", "property": "relaxed structure and formation energy", "method": {"name": "r²SCAN", "program": "dft", "known_error": "On compounds of Pa to Cm in our tests, with or without rVV10, it missed over 50 measured formation enthalpies by 0.07 to 0.08 eV per atom and 147 volumes by 2.2% on average. Its competing phases and elements may have used any of our builds. Put on one zero, their energies agreed within 0.13 meV per atom in nine of ten, but about one magnetic run in fifty ended in another state."}, "notes": ["A learned potential took the relaxation's first steps, and DFT finished it. No distortion of lower symmetry was looked for, except any that an order of spins or orbitals brings, so the crystal may be unstable against one.", "The values with spin–orbit coupling rest on a further run, with no atom moved. All the others leave it out. With Pa to Cm we haven't tested the coupling's effect on the formation energy against measurement, and it can differ much between functionals and between programs.", "The hull is built from a list of measured and predicted phases of these elements, in the same method. Most of those were relaxed by a learned potential and then loosely by DFT, which in a few left the potential's cell as it was.", "In our tests the cohesive energies of 22 transition metals missed by 0.4 eV per atom on average, and a compound carries its elements' errors in proportion.", "In our tests the cohesive energies of Th to Cm missed by up to 1 eV per atom.", "A label such as Se1 counts that element's sites, in the structure's order.", "The formation energy is relative to fcc Cu, tetragonal Pa and trigonal Se.", "Our list of phases has no other structure of this formula, so none was compared.", "Few compounds of Pa have been made, so a missing competing phase is likelier than usual.", "Protactinium has no stable isotope, so this crystal is radioactive.", "r²SCAN puts Cu's and Ag's filled d levels too high, so such a compound's gap is typically 0.6 to 1.1 eV too narrow, and can close."], "caution": "Some of these results are doubtful; see the notes after them.", "structure": {"cell": {"a": 3.925, "b": 13.084, "c": 9.023}, "sites": [["Cu", "4c", 0, 0.0203, 0.25], ["Pa", "4c", 0, 0.7621, 0.25], ["Se", "4c", 0, 0.4169, 0.25], ["Se", "8f", 0, 0.1568, 0.0691]], "relaxed_in": "r²SCAN", "before_relaxation": {"source": "a calculated one from the Alexandria database", "space_group": "Cmcm", "cell": {"a": 3.937, "b": 13.16, "c": 9.06}, "sites": [["Cu", "4c", 0, 0.0203, 0.25], ["Pa", "4c", 0, 0.7614, 0.25], ["Se", "4c", 0, 0.4155, 0.25], ["Se", "8f", 0, 0.1575, 0.0687]]}}, "values": {"formation_energy_eV_per_atom": -1.132, "energy_above_hull_meV_per_atom": 0, "cohesive_energy_eV_per_atom": 4.7, "band_gap_eV": 0.0, "states_at_fermi_level_per_eV_per_atom": 0.06, "unenhanced_sommerfeld_coefficient_mJ_per_K2_per_mol_of_atoms": 0.14, "density_g_per_cm3": 7.62, "volume_Å3_per_atom": 23.17, "magnetic_order": "none", "formation_energy_with_spin_orbit_eV_per_atom": -1.142, "band_gap_with_spin_orbit_eV": 0.0, "states_at_fermi_level_with_spin_orbit_per_eV_per_atom": 0.11, "dimensions_of_bonding": 3, "is_polar": false, "nearest_neighbours_Å": {"Cu–Se": 2.38, "Pa–Se": 2.82}, "neighbours": {"Cu": "4 Se (2 at 2.38 and 2 at 2.42 Å) and 1 Pa at 3.38 Å [CuSe₄, with angles of 85, 111 and 115°]", "Pa": "8 Se (2 at 2.82, 4 at 2.90 and 2 at 3.07 Å) and 1 Cu at 3.38 Å", "Se1": "2 Cu at 2.38 Å (111° apart) and 2 Pa at 2.82 Å", "Se2": "1 Cu at 2.42 Å and 3 Pa (2 at 2.90 and 1 at 3.07 Å)"}, "shortest_distances_of_other_pairs_Å": {"Cu–Cu": 3.93, "Pa–Pa": 3.93}, "lowest_mixture_of_other_formulas": [{"formula": "Pa2Se5", "space_group": "C2/c", "share_of_atoms": 0.509, "formation_energy_eV_per_atom": -1.499, "structure_is_from": "Alexandria"}, {"formula": "Cu3Se2", "space_group": "P-42_1m", "share_of_atoms": 0.273, "formation_energy_eV_per_atom": -0.191, "structure_is_from": "the Materials Project"}, {"formula": "Cu2Pa3Se7", "space_group": "P6_3", "share_of_atoms": 0.218, "formation_energy_eV_per_atom": -1.293, "structure_is_by_analogy": true}], "energy_above_that_mixture_meV_per_atom": -35}, "notes_on_the_results": {"notes": ["The states at the Fermi level are averaged over about 0.1 eV. Its bands overlap so little that this average may be what gives it most of them, so they and the Sommerfeld coefficient are only rough.", "Through its 4 Se, Cu shares edges with 3 Pa, and corners with 2 Cu (Cu–Se–Cu 111°) and 4 Pa. Through its 8 Se, Pa shares faces with 2 Pa, edges with 3 Cu and 4 Pa, and corners with 4 Cu.", "The relaxed crystal is itself among the listed phases, one from Alexandria.", "No lower state came from starting with parallel spins.", "Any gap is under 0.05 eV, as the valence and conduction bands touch or nearly do.", "With spin–orbit coupling it has no gap, as the valence and conduction bands overlap by at least 0.13 eV. Without it there is none, as they touch."]}, "run_times": {"relaxation_and_ground_state": ["The learned potential PET-MAD, first guess at the structure, which DFT may not use (10 atoms): 12 s on 4 vCPUs (AMD EPYC).", "r²SCAN single point, 5 runs (10 atoms): from 21 s (144 k-points, light settings) to 47 s (432 k-points) on 4 vCPUs, summing to 2.5 min.", "r²SCAN relaxation (10 atoms, 160 k-points, 7 steps): 16 s on 16 vCPUs (Intel Xeon).", "r²SCAN single point with band energies, 2 runs (10 atoms, 240 k-points): 16 s (bands at 187 k-points) and 44 s (bands at 552 k-points) on 16 vCPUs.", "r²SCAN single point with band energies (10 atoms, 240 k-points, bands at 39 k-points): 48 s on 4 vCPUs (Intel Xeon).", "r²SCAN single point with density of states (10 atoms, 96 k-points, 768-point k-mesh for the density of states): 23 s on 16 vCPUs (Intel Xeon).", "r²SCAN+SOC single point with density of states (10 atoms, 96 k-points, 768-point k-mesh for the density of states): 71 s on 16 vCPUs (Intel Xeon).", "r²SCAN+SOC single point with band energies (10 atoms, 96 k-points, bands at 12 k-points): 16 s on 16 vCPUs (AMD EPYC).", "Together these used 64 vCPU-minutes."]}}